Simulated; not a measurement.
{"formula": "Sr3YAg4", "space_group": "P4/mmm", "property": "orbital make-up of the electronic states", "method": {"name": "r²SCAN, with Löwdin's projections of the states", "program": "our DFT code", "known_error": "In our tests on 61 crystals, our DFT code and VASP agreed within 0.05 eV on a centre and 1 point on a share nine times in ten, but another choice of orbitals often changes a share by 10 to 60% of itself, and typically moves a centre by 0.1 eV, or by 0.3 for an early metal's d and 0.7 for a metal's p."}, "notes": ["Our DFT code projects the states on free atoms' orbitals, made orthogonal by Löwdin's method, and our own script averages over energy, so counts and shares are approximate.", "A shell's centre is the mean energy of the middle 80% of its filled states, over all its element's atoms, and its marks are the means around their 10% and 90% points. Its count includes its share of the bonds, so a formally empty shell has one too.", "Energies are from the Fermi level, and states are counted down to −12 eV, or −17 for Y 4d. A shell may have gaps between its marks, so its centre is a mean and needn't be a level. Weight in a distant band can pull a mark far out, and the centre too.", "Densities of states are of both spins, and are converged to about 5%, except beside narrow peaks and in dips. Those at the Fermi level are averaged over about 0.1 eV, so beside a steep edge they take in its tail.", "The rest of the states lies in shells that aren't named, such as most elements' outer s, or in no orbital, as between the atoms. Most metals' empty p shells aren't projected on, so their neighbours' counts and shares take in part of that weight.", "The empty d shell of Sr is projected on for the shares, and not for the counts.", "The d shells of Sr and Y are wide enough to take in part of the neighbours' states, so their weight in the filled states and at the Fermi level can be too high."], "structure": {"cell": {"a": 3.809, "c": 15.452}, "sites": [["Sr", "1a", 0, 0, 0], ["Sr", "2g", 0, 0, 0.2576], ["Y", "1b", 0, 0, 0.5], ["Ag", "2h", 0.5, 0.5, 0.1275], ["Ag", "2h", 0.5, 0.5, 0.3999]], "relaxed_in": "r²SCAN", "starting_structure": "a calculated one from the Alexandria database"}, "values": {"filled_shells": {"Y 4d": {"electrons_per_atom": 2.2, "centre_eV": -1.82, "lower_mark_eV": -5.2, "upper_mark_eV": -0.2}, "Ag 4d": {"electrons_per_atom": 9.9, "centre_eV": -5.02, "lower_mark_eV": -5.3, "upper_mark_eV": -4.7}}, "states_at_the_fermi_level_per_eV_per_atom": 0.84, "mean_states_per_eV_per_atom_in_ranges_from_the_fermi_level": {"−1.5 to 0 eV": 0.4, "−0.3 to 0 eV": 0.7, "0 to 0.3 eV": 0.83, "0 to 1.5 eV": 0.71}, "shares_at_the_fermi_level_percent": {"Sr 4d": 48, "Y 4d": 18, "Ag 4d": 3, "the rest": 30}, "states_at_the_fermi_level_per_eV_per_atom_of_its_element": {"Sr 4d": 1.08, "Y 4d": 1.22, "Ag 4d": 0.049}}, "ground_state": {"method": "r²SCAN", "program": "our DFT code", "energy_above_hull_meV_per_atom": 56, "magnetic_order": "none"}, "notes_on_the_results": {"notes": ["Within 1.5 eV of the Fermi level the density of states, per eV and atom and averaged over about 0.1 eV, is highest (0.88) at +0.15 eV. Within 1.5 eV of the Fermi level it is lowest (0.19) at the lower end of that range."]}, "run_times": {"this_property": ["Our DFT code, r²SCAN single point with density of states, 2 runs (8 atoms, 243 k-points, 1,445-point k-mesh for the density of states): 14 to 15 s each on 16 vCPUs (AMD EPYC).", "Of these, the runs added for the analysis of the shells (methods run: r²SCAN) used 3.7 vCPU-minutes.", "Of these, the runs added for the analysis of the Fermi level (methods run: r²SCAN) used 4.0 vCPU-minutes.", "A calculation may also rest on runs that weren't added for it."]}}